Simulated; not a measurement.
{"formula": "Mo2Rh9Cu", "space_group": "P4/mmm", "property": "optical response and colour of a metal", "method": {"name": "r²SCAN", "program": "dft", "known_error": "In our tests on 21 metals, its reflectance near 633 nm missed the measured one by 4 percentage points in the median, but by 19 to 28 in copper, TiN and AuAl₂, and in an earlier test by 38 in VN."}, "notes": ["The spectrum is that of independent particles, without local fields or spin–orbit coupling. The free electrons' damping isn't calculated, but taken as 0.1 eV. The transitions between bands are smeared by 0.1 eV, and their lifetimes, which would smooth peaks and dips, are left out.", "A reflectance is a flat surface's at normal incidence, and the colour is that of its mirror reflection in daylight. They and ε are means over polarisations. The film is free-standing and has that mean ε, and the sunlight is AM1.5G. The sphere is far smaller than the wavelength, and a value for a range is a mean over photon energy.", "The lowest plasmon is taken as the first energy at which ε₁ rises through zero with an ε₂ under 2, or under 5 if that zero is sharp. The strongest peak of energy loss can lie far higher. Over 8 eV ε₁ often grazes zero, so the plasmon can be many eV wide, and another zero could have counted. Its energy hasn't been tested against measurement."], "structure": {"cell": {"a": 3.816, "c": 11.381}, "sites": [["Mo", "2g", 0, 0, 0.3251], ["Rh", "1c", 0.5, 0.5, 0], ["Rh", "2e", 0, 0.5, 0.5], ["Rh", "2h", 0.5, 0.5, 0.3345], ["Rh", "4i", 0, 0.5, 0.1682], ["Cu", "1a", 0, 0, 0]], "relaxed_in": "r²SCAN", "starting_structure": "a calculated one from the Alexandria database"}, "values": {"unscreened_plasma_energy_of_free_electrons_eV": 5.21, "least_unscreened_plasma_energy_over_polarisations_eV": 4.24, "polarisation_of_plasmon_and_onset": "across c", "lowest_plasmon_eV": 9.6, "interband_onset_eV": null, "reflectance_percent": {"450 nm": 74, "550 nm": 75, "633 nm": 76, "650 nm": 76}, "permittivity_at_633_nm": {"ε1": -26, "ε2": 57}, "interband_ε2": {"0.5 eV": 78, "0.75 eV": 86, "1 eV": 94, "1.25 eV": 81, "1.5 eV": 69, "2 eV": 53, "3 eV": 23, "5 eV": 6.0}, "plasmonic_quality_−ε1/ε2_at_633_nm": 0.46, "colour_CIELAB": {"L*": 89, "a*": 1, "b*": 1, "C*": 1}, "sunlight_absorbed_by_an_opaque_piece_percent": 26, "daylight_through_a_10_nm_film_percent": 7, "width_of_hyperbolic_range_eV": 0.0, "absorption_of_a_small_sphere_in_water_um2_per_um3": {"400 to 700 nm": 6.2, "700 to 1350 nm": 1.9}, "mean_interband_ε2_from_800_to_2500_nm": 83}, "ground_state": {"method": "r²SCAN", "program": "dft", "energy_above_hull_meV_per_atom": 18, "magnetic_order": "none"}, "notes_on_the_results": {"notes": ["The free electrons' plasma energy is 5.21 eV (5.6 across c and 4.2 along c). The plasmon is given for light polarised across c, where the crystal conducts best. That polarisation's ε₁ first rises through zero at 0.65 eV, but with an ε₂ of 89 that is too damped to count as a plasmon. The lowest zero that is sharp, or has little loss, is the plasmon at 9.60 eV.", "Up to 8 eV, the mean ε₂ of the transitions between bands has a local peak of 96 at 0.9 eV. For light polarised across c, the ε₂ of the transitions between bands is already over 1 at 0.3 eV, the lowest energy that is looked at, so no onset is given. A clear window, in which it stays under 1 just above the plasmon, is looked for only where the plasmon lies under 5 eV.", "The absorption of a small sphere of it in water has no strong, clear peak between 0.5 and 5 eV, but rises to 58 μm² per μm³ by 5 eV. The sphere's plasmon needs ε₁ near −3.5 and a small ε₂.", "From 1.00 eV to 1.33 eV, ε₁ is negative for one polarisation and positive for another, and that is the widest of several such stretches. But to count as hyperbolic it has to be larger in size than ε₂ in both, and no such range is 0.05 eV wide. Within that stretch it comes nearest at 1.21 eV, where ε is −7.8 + 81i across c and 9.6 + 93i along c."]}, "run_times": {"this_property": ["r²SCAN single point with independent-particle optics (12 atoms, 384 k-points, 192-point k-mesh for the optics, 210 bands, k·p interpolation between the k-points): 4.2 min on 4 vCPUs (Intel Xeon)."]}}